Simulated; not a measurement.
{"formula": "Rb2AgF6", "space_group": "C2/m", "property": "refractive index and optical absorption", "method": {"name": "r²SCAN by independent particles, moved to HSE06's gap, without excitons, local fields, phonons or spin–orbit coupling", "program": "dft", "known_error": "We have no test on magnets, and in our tests on 54 other crystals with direct gaps over 1.2 eV, it missed the refractive index measured below the gap by 3% on average."}, "notes": ["The onsets share the error of HSE06's gap. We have no test on such magnets, and in our tests on 44 magnetic insulators of 3d metals HSE06 missed the measured gap by 0.7 eV on average.", "The remaining notes are on the crystal's structure and ground state.", "r²SCAN can choose the wrong magnetic order, or give one to a crystal that really has none."], "caution": "Some of these results are doubtful; see the notes after them.", "values": {"refractive_index_at_long_wavelengths": 1.75, "electronic_permittivity": 3.08, "refractive_index_at_589_nm": 1.86, "refractive_index_at_589_nm_by_polarisation": {"at 9° from c": 1.76, "along b": 1.83, "nearly perpendicular to the bc plane": 1.98}, "birefringence_at_long_wavelengths": 0.12, "birefringence_at_589_nm": 0.222, "abbe_number": null, "onset_of_direct_absorption_at_1_per_μm_eV": 2.5, "onset_above_band_gap_eV": 0.33, "onset_of_direct_absorption_at_10_per_μm_eV": 2.69, "direct_absorption_at_589_nm_per_μm": 0, "efficiency_of_an_ideal_solar_cell_0.5_μm_thick_by_direct_absorption_percent": 7.4}, "structure": {"cell": {"a": 10.555, "b": 5.853, "c": 4.801, "beta": 90.04}, "sites": [["Rb", "4i", 0.3285, 0, 0.7148], ["Ag", "2a", 0, 0, 0], ["F", "4i", 0.1721, 0, 0.2212], ["F", "8j", 0.0737, 0.2379, 0.7748]], "relaxed_in": "r²SCAN", "starting_structure": "a calculated one from the Alexandria database"}, "ground_state": {"method": "r²SCAN", "program": "dft", "energy_above_hull_meV_per_atom": 0, "magnetic_order": "antiferromagnetic"}, "notes_on_the_results": {"notes": ["Every transition is moved up by 1.48 eV, which makes the least direct gap 2.18 eV, as in HSE06. That is also its band gap, to within 0.02 eV.", "The transition across r²SCAN's least direct gap is forbidden or nearly so: its Kane energy 2|p|²/m is under 0.01 eV. No transition at that point up to 3.0 eV higher has a mean Kane energy of 1 eV.", "Direct absorption that is under 1 per μm, but can still matter in a thick piece, begins at the least direct gap of 2.18 eV.", "Some polarisation reaches 1 per μm at 2.48 eV, but from 2.82 to 3.19 eV none does, and only at 3.41 eV do they all. The first polarisation lies along a and the last at 20° from c, 72° apart. In between, the strongest absorption falls back to 0.00 per μm, at 2.96 eV.", "Up to 9 eV, the mean ε₂, smoothed by 0.1 eV, has peaks of 0.71 at 2.7 eV, 6.6 at 4.1 eV, 1.7 at 4.9 eV and 8.3 at 5.9 eV.", "The mean index rises by 0.1594 from 656 to 486 nm, for an Abbe number of 5.4, which doesn't count, since the crystal absorbs at or near those wavelengths.", "Sunlight (AM1.5G) offers 11.1 mA/cm² above the band gap of 2.17 eV, of which a film 500 nm thick on a mirror, with no reflection at its front, absorbs 4.3. With only the radiative loss of a perfect absorber with that gap, a film's efficiency would be 7.4%. That is as uncertain as the absorption near the edge.", "The shift exceeds the gap that it corrects, so the strength of the absorption near the edge is uncertain. Where that absorption is strong, the index is uncertain too, even at long wavelengths. In a magnet one shift for all transitions is crude, and those within an ion's own shell, which colour many such crystals, are missing.", "A weaker band lies below the main absorption, and the onset at 1 per μm may be either's.", "The remaining notes are on the crystal's structure and ground state.", "Without a U, the gap in r²SCAN of a compound with moments on an open d shell can be several times too narrow."]}, "run_times": {"this_property": ["HSE06 single point with band energies (18 atoms, 30 k-points, bands at 7 k-points, spin-polarised): 41 s on 16 vCPUs (Intel Xeon).", "r²SCAN single point with independent-particle optics (18 atoms, 128 k-points, 140 bands, k·p interpolation between the k-points, spin-polarised): 78 s on 16 vCPUs (Intel Xeon).", "r²SCAN single point with independent-particle optics (18 atoms, 128 k-points, 1 k-point for the optics, 25 empty bands, spin-polarised): 33 s on 16 vCPUs (Intel Xeon).", "Together these used 41 vCPU-minutes."]}}